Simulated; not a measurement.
{"formula": "Sc3BrCl7", "space_group": "Cm", "property": "orbital make-up of the electronic states", "method": {"name": "r²SCAN+rVV10, with Löwdin's projections of the states", "program": "our DFT code", "known_error": "In our tests on 61 crystals, our DFT code and VASP agreed within 0.05 eV on a centre and 1 point on a share nine times in ten, but another choice of orbitals often changes a share by 10 to 60% of itself, and typically moves a centre by 0.1 eV, or by 0.3 for an early metal's d and 0.7 for a metal's p."}, "notes": ["Our DFT code projects the states on free atoms' orbitals, made orthogonal by Löwdin's method, and our own script averages over energy, so counts and shares are approximate.", "A shell's centre is the mean energy of the middle 80% of its filled states, over all its element's atoms, and its marks are the means around their 10% and 90% points. Its count includes its share of the bonds, so a formally empty shell has one too.", "Energies are from the Fermi level, and states are counted down to −17 eV. A shell may have gaps between its marks, so its centre is a mean and needn't be a level. Weight in a distant band can pull a mark far out, and the centre too.", "Densities of states are of both spins, and are converged to about 5%, except beside narrow peaks and in dips. Those at the Fermi level are averaged over about 0.1 eV, so beside a steep edge they take in its tail.", "The rest of the states lies in shells that aren't named, such as most elements' outer s, or in no orbital, as between the atoms. Most metals' empty p shells aren't projected on, so their neighbours' counts and shares take in part of that weight.", "The d shell of Sc is wide enough to take in part of the neighbours' states, so its weight in the filled states and at the Fermi level can be too high.", "These states are calculated without spin–orbit coupling, which would split Br 4p.", "The remaining notes are on the crystal's structure and ground state.", "Without a U, r²SCAN+rVV10 can turn an insulating oxide or halide with moments into a metal.", "r²SCAN+rVV10 can give a metal moments that are too large, or that the real one lacks, and can choose the wrong order."], "caution": "The crystal's structure or ground state is in some doubt; see the notes after the results.", "structure": {"cell": {"a": 12.696, "b": 7.35, "c": 8.586, "beta": 136.11}, "sites": [["Sc", "2a", 0, 0, 0], ["Sc", "4b", 0.2494, 0.2488, 1.0023], ["Br", "2a", 0.6957, 0, 0.7205], ["Cl", "2a", 0.2141, 0, 0.7712], ["Cl", "2a", 0.2884, 0, 0.2531], ["Cl", "2a", 0.7858, 0, 0.2329], ["Cl", "4b", 0.0261, 0.2394, 0.2323], ["Cl", "4b", 0.4722, 0.2594, 0.7678]], "relaxed_in": "r²SCAN+rVV10", "starting_structure": "a calculated one from the Alexandria database"}, "values": {"filled_shells": {"Sc 3d": {"electrons_per_atom": 1.4, "centre_eV": -4.72, "lower_mark_eV": -6.6, "upper_mark_eV": -0.1}, "Br 4p": {"electrons_per_atom": 5.3, "centre_eV": -5.46, "lower_mark_eV": -6.6, "upper_mark_eV": -4.5}, "Cl 3p": {"electrons_per_atom": 5.4, "centre_eV": -5.25, "lower_mark_eV": -6.6, "upper_mark_eV": -3.9}}, "states_at_the_fermi_level_per_eV_per_atom": 0.42, "mean_states_per_eV_per_atom_in_ranges_from_the_fermi_level": {"−1.5 to 0 eV": 0.06, "−0.3 to 0 eV": 0.3, "0 to 0.3 eV": 0.37, "0 to 1.5 eV": 0.88}, "shares_at_the_fermi_level_percent": {"Sc 3d": 88, "Cl 3p": 7, "Br 4p": 1, "the rest": 4}, "states_at_the_fermi_level_per_eV_per_atom_of_its_element": {"Sc 3d": 1.35, "Br 4p": 0.065, "Cl 3p": 0.044}}, "ground_state": {"method": "r²SCAN+rVV10", "program": "our DFT code", "energy_above_hull_meV_per_atom": 21, "magnetic_order": "ferromagnetic", "kind_of_order_is_decided_in_this_method": false}, "notes_on_the_results": {"notes": ["Within 1.5 eV of the Fermi level the density of states, per eV and atom and averaged over about 0.1 eV, is highest (1.91) at +1.25 eV. It stays above half of that from +0.93 to +1.43 eV. Unaveraged, it is under 0.002, as in a gap or a very light band, from about −3.63 to −0.23 eV.", "The remaining notes are on the crystal's structure and ground state.", "The magnetic order is undecided, since the lowest states are too close to rank with confidence.", "The ground state's Fermi level lies about 0.2 eV above a gap of about 3.5 eV, with 1 electron between them for every 11 atoms."]}, "run_times": {"this_property": ["Our DFT code, r²SCAN+rVV10 single point with density of states (11 atoms, 7×7×7 k-mesh, 12×12×12 k-mesh for the density of states, spin-polarised): 7.2 min on 16 vCPUs (Intel Xeon)."]}}